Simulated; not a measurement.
{"series": "On ScF₃(100) at its fivefold site, a reagent hands one Cl to one Sc atom, and leaves with one of the surface's halogen atoms", "what_changes": "the reagent", "about": "These values are gathered from the members' own records, and the series may have further members that aren't given here. A pair of members is compared in the methods that have both. The methods disagree on it if two put it in opposite orders, each by more than any stated margin, and it's otherwise too close to tell if one is within that margin. Signs are counted likewise. A percentage is null where the mean size is within the margin. Agreement between methods doesn't show that they're right.", "quantities": [{"quantity": "the barrier from the lowest earlier minimum on the surface to the saddle, in eV", "methods_and_checks": ["A model of a step in thermal atomic layer etching. Materials and reagents are varied systematically, so this pair needn't be a known or workable etch. A star marks what is bound to the surface. Each gas is the one written molecule, though some would condense or form dimers, as those of Al and Ga do strongly. Plane-wave PAW DFT on slabs in the DFT code, with no zero-point terms. A learned potential proposed the structures, r²SCAN+rVV10 converged them, and any other method is a single point on those. This sort missed our check against the temperatures at which chlorosilanes begin to exchange Cl for F on fluoride powders, which tests only an order. Over 14 cases, the path's highest point over the free reagent in r²SCAN+rVV10 put 16 of 22 like pairs (73%) in the measured order, where the mark was 75% and chance gives 50%. No other reagent or sort of surface was tested. Si(CH₃)₄, which doesn't react, lay above SiCl₄ on 5 of the 5 fluorides that have both values, where the mark was 5 of 6. No single step's measured barrier was found. RPBE has no dispersion term, so can put a state that dispersion binds, as it does a large adsorbed molecule, far too high. The methods' agreement is therefore also counted without it. A search with twice the effort and another seed led DFT to a highest saddle or a product over 0.1 eV lower in 8 of 28 repeated cases (by up to 1.19 eV), and to another sort of outcome in 3. On bare oxides alone, it found a lower one in 4 of 7. "], "members": [{"member": "AlCl(CH₃)₂", "note": "F* + AlCl(CH₃)₂ → Cl* + AlF(CH₃)₂. Al goes to a terminal F that isn't bonded to that Sc atom. DFT also followed a path whose top lies 1.20 eV lower. The path rises with no saddle."}, {"member": "AlCl₂(CH₃)", "note": "F* + AlCl₂(CH₃) → Cl* + AlFCl(CH₃). Al goes to a terminal F that isn't bonded to that Sc atom. The path rises with no saddle."}, {"member": "BCl₃", "note": "F* + BCl₃ → Cl* + BFCl₂. B goes to a terminal F that isn't bonded to that Sc atom. The B–F bond is already made at the path's start, so its saddle is only a later part's, and an earlier one may lie higher. In r²SCAN+rVV10 this path's own products lie 0.5 eV above the saddle. Its own record lists a doubt.", "r²SCAN+rVV10": 0.25, "HSE06-D3(BJ)": 0.33, "rev-vdW-DF2": 0.26, "RPBE": 0.27, "ωB97M-V": 0.28}, {"member": "CCl₄", "note": "F* + CCl₄ → Cl* + CFCl₃. C goes to a terminal F that isn't bonded to that Sc atom. On its way CCl₃ is held as a cation, with a Bader charge of +0.8. Its path's highest saddle is another motion's."}, {"member": "GaCl₃", "note": "F* + GaCl₃ → Cl* + GaFCl₂. Ga goes to a terminal F that isn't bonded to that Sc atom. The path rises with no saddle."}, {"member": "GeCl₄", "note": "F* + GeCl₄ → Cl* + GeFCl₃. Ge goes to a terminal F that isn't bonded to that Sc atom. In r²SCAN+rVV10 this path's own products lie 0.4 eV above the saddle.", "r²SCAN+rVV10": 0.55, "HSE06-D3(BJ)": 0.34, "rev-vdW-DF2": 0.42, "RPBE": 0.05, "ωB97M-V": 0.56}, {"member": "HCl", "note": "F* + HCl → Cl* + HF. H goes to a terminal F that isn't bonded to that Sc atom. Another pose relaxed to a reacted state, so there may be an easier way. The H–F bond is already made at the path's start, and its forming may have a barrier. In r²SCAN+rVV10 this path's own products lie 0.3 eV above the saddle. Its path's highest saddle is another motion's."}, {"member": "SOCl₂", "note": "F* + SOCl₂ → Cl* + SOFCl. S goes to a terminal F that isn't bonded to that Sc atom. In r²SCAN+rVV10 this path's own products lie 0.3 eV above the saddle.", "r²SCAN+rVV10": 0.82, "HSE06-D3(BJ)": 1.05, "rev-vdW-DF2": 0.8, "RPBE": 1.09, "ωB97M-V": 1.03}, {"member": "SiCl(CH₃)₃", "note": "F* + SiCl(CH₃)₃ → Cl* + SiF(CH₃)₃. Si goes to a terminal F that isn't bonded to that Sc atom.", "r²SCAN+rVV10": 0.71, "HSE06-D3(BJ)": 0.81, "rev-vdW-DF2": 0.81, "RPBE": 1.24, "ωB97M-V": 0.65}, {"member": "SiCl₂(CH₃)₂", "note": "F* + SiCl₂(CH₃)₂ → Cl* + SiFCl(CH₃)₂. Si goes to a terminal F that isn't bonded to that Sc atom.", "r²SCAN+rVV10": 0.61, "HSE06-D3(BJ)": 0.69, "rev-vdW-DF2": 0.69, "RPBE": 1.09, "ωB97M-V": 0.57}, {"member": "SiCl₃(CH₃)", "note": "F* + SiCl₃(CH₃) → Cl* + SiFCl₂(CH₃). Si goes to a terminal F that isn't bonded to that Sc atom. Its own record lists a doubt. It counts from the gas bound at another site.", "r²SCAN+rVV10": 0.3, "HSE06-D3(BJ)": 0.37, "rev-vdW-DF2": 0.35, "RPBE": 0.69, "ωB97M-V": 0.27}, {"member": "SiCl₄", "note": "F* + SiCl₄ → Cl* + SiFCl₃. Si goes to a terminal F that isn't bonded to that Sc atom.", "r²SCAN+rVV10": 0.3, "HSE06-D3(BJ)": 0.36, "rev-vdW-DF2": 0.35, "RPBE": 0.73, "ωB97M-V": 0.26}, {"member": "SiHCl(CH₃)₂", "note": "F* + SiHCl(CH₃)₂ → Cl* + SiHF(CH₃)₂. Si goes to a terminal F that isn't bonded to that Sc atom. In r²SCAN+rVV10 this path's own products lie 0.3 eV above the saddle.", "r²SCAN+rVV10": 0.37, "HSE06-D3(BJ)": 0.41, "rev-vdW-DF2": 0.45, "RPBE": 0.63, "ωB97M-V": 0.32}, {"member": "SnCl₄", "note": "F* + SnCl₄ → Cl* + SnFCl₃. Sn goes to a terminal F that isn't bonded to that Sc atom. The path rises with no saddle."}, {"member": "TiCl₄", "note": "F* + TiCl₄ → Cl* + TiFCl₃. Ti goes to a terminal F that isn't bonded to that Sc atom. The Ti–F bond is already made at the path's start, and its forming may have a barrier. In r²SCAN+rVV10 this path's own products lie 0.8 eV above the saddle.", "r²SCAN+rVV10": 0.79, "HSE06-D3(BJ)": 0.73, "rev-vdW-DF2": 0.63, "RPBE": 0.35, "ωB97M-V": 0.79}], "agreement": {"margin": 0.03, "all methods but RPBE": {"on_each_member's_sign": {"agree": 9, "disagree": 0}, "on_each_pair's_order": {"agree": 24, "disagree": 3, "too_close_to_tell": 9}}, "all methods": {"on_each_member's_sign": {"agree": 9, "disagree": 0}, "on_each_pair's_order": {"agree": 18, "disagree": 12, "too_close_to_tell": 6}}, "HSE06-D3(BJ) against r²SCAN+rVV10": {"on_each_member's_sign": {"agree": 9, "disagree": 0}, "on_each_pair's_order": {"agree": 28, "disagree": 2, "too_close_to_tell": 6}, "mean_difference": 0.0433, "mean_absolute_difference_as_percent_of_the_mean_size": 19.8, "mean_absolute_difference_in_changes_between_members_as_percent_of_their_mean_size": 48.6}, "rev-vdW-DF2 against r²SCAN+rVV10": {"on_each_member's_sign": {"agree": 9, "disagree": 0}, "on_each_pair's_order": {"agree": 30, "disagree": 2, "too_close_to_tell": 4}, "mean_difference": 0.00667, "mean_absolute_difference_as_percent_of_the_mean_size": 14.5, "mean_absolute_difference_in_changes_between_members_as_percent_of_their_mean_size": 39.7}, "ωB97M-V against r²SCAN+rVV10": {"on_each_member's_sign": {"agree": 9, "disagree": 0}, "on_each_pair's_order": {"agree": 31, "disagree": 0, "too_close_to_tell": 5}, "mean_difference": 0.00333, "mean_absolute_difference_as_percent_of_the_mean_size": 10.0, "mean_absolute_difference_in_changes_between_members_as_percent_of_their_mean_size": 30.4}, "RPBE against r²SCAN+rVV10": {"on_each_member's_sign": {"agree": 9, "disagree": 0}, "on_each_pair's_order": {"agree": 21, "disagree": 12, "too_close_to_tell": 3}, "mean_difference": 0.16, "mean_absolute_difference_as_percent_of_the_mean_size": 70.6, "mean_absolute_difference_in_changes_between_members_as_percent_of_their_mean_size": 162.8}}}, {"quantity": "the largest rise on the whole way from the reactants to the products, any desorption included, in eV", "methods_and_checks": ["A model of a step in thermal atomic layer etching. Materials and reagents are varied systematically, so this pair needn't be a known or workable etch. A star marks what is bound to the surface. Each gas is the one written molecule, though some would condense or form dimers, as those of Al and Ga do strongly. Plane-wave PAW DFT on slabs in the DFT code, with no zero-point terms. A learned potential proposed the structures, r²SCAN+rVV10 converged them, and any other method is a single point on those. This sort missed our check against the temperatures at which chlorosilanes begin to exchange Cl for F on fluoride powders, which tests only an order. Over 14 cases, the path's highest point over the free reagent in r²SCAN+rVV10 put 16 of 22 like pairs (73%) in the measured order, where the mark was 75% and chance gives 50%. No other reagent or sort of surface was tested. Si(CH₃)₄, which doesn't react, lay above SiCl₄ on 5 of the 5 fluorides that have both values, where the mark was 5 of 6. No single step's measured barrier was found. RPBE has no dispersion term, so can put a state that dispersion binds, as it does a large adsorbed molecule, far too high. The methods' agreement is therefore also counted without it. A search with twice the effort and another seed led DFT to a highest saddle or a product over 0.1 eV lower in 8 of 28 repeated cases (by up to 1.19 eV), and to another sort of outcome in 3. On bare oxides alone, it found a lower one in 4 of 7. "], "members": [{"member": "AlCl(CH₃)₂", "note": "F* + AlCl(CH₃)₂ → Cl* + AlF(CH₃)₂. Al goes to a terminal F that isn't bonded to that Sc atom. DFT also followed a path whose top lies 1.20 eV lower. In r²SCAN+rVV10 it is the leaving molecule's desorption (with any later settling of the surface), after the exchange, from the most strongly bound state that a separate search found, into which no path was calculated. Along the path alone it's 2.17 eV. No saddle was found on its path. Its own record lists a doubt.", "r²SCAN+rVV10": 2.61, "HSE06-D3(BJ)": 2.55, "rev-vdW-DF2": 2.25, "RPBE": 1.57, "ωB97M-V": 2.6}, {"member": "AlCl₂(CH₃)", "note": "F* + AlCl₂(CH₃) → Cl* + AlFCl(CH₃). Al goes to a terminal F that isn't bonded to that Sc atom. In r²SCAN+rVV10 it is the leaving molecule's desorption (with any later settling of the surface), after the exchange, from the most strongly bound state that a separate search found, into which no path was calculated. Along the path alone it's 2.81 eV. No saddle was found on its path.", "r²SCAN+rVV10": 3.29, "HSE06-D3(BJ)": 3.13, "rev-vdW-DF2": 2.75, "RPBE": 1.73, "ωB97M-V": 3.25}, {"member": "BCl₃", "note": "F* + BCl₃ → Cl* + BFCl₂. B goes to a terminal F that isn't bonded to that Sc atom. The B–F bond is already made at the path's start, so its saddle is only a later part's, and an earlier one may lie higher. In r²SCAN+rVV10 this path's own products lie 0.5 eV above the saddle. In r²SCAN+rVV10 it is the leaving molecule's desorption (with any later settling of the surface), after the exchange, from the most strongly bound state that a separate search found, into which no path was calculated. Along the path alone it's 1.30 eV. Its own record lists a doubt.", "r²SCAN+rVV10": 1.52, "HSE06-D3(BJ)": 1.41, "rev-vdW-DF2": 1.17, "RPBE": 0.27, "ωB97M-V": 1.53}, {"member": "CCl₄", "note": "F* + CCl₄ → Cl* + CFCl₃. C goes to a terminal F that isn't bonded to that Sc atom. On its way CCl₃ is held as a cation, with a Bader charge of +0.8. Its path's highest saddle is another motion's."}, {"member": "GaCl₃", "note": "F* + GaCl₃ → Cl* + GaFCl₂. Ga goes to a terminal F that isn't bonded to that Sc atom. In r²SCAN+rVV10 it is the leaving molecule's desorption (with any later settling of the surface), after the exchange, from the most strongly bound state that a separate search found, into which no path was calculated. Along the path alone it's 2.61 eV. No saddle was found on its path.", "r²SCAN+rVV10": 2.97, "HSE06-D3(BJ)": 2.7, "rev-vdW-DF2": 2.33, "RPBE": 1.19, "ωB97M-V": 2.98}, {"member": "GeCl₄", "note": "F* + GeCl₄ → Cl* + GeFCl₃. Ge goes to a terminal F that isn't bonded to that Sc atom. In r²SCAN+rVV10 this path's own products lie 0.4 eV above the saddle.", "r²SCAN+rVV10": 0.96, "HSE06-D3(BJ)": 0.79, "rev-vdW-DF2": 0.7, "RPBE": 0.93, "ωB97M-V": 0.92}, {"member": "HCl", "note": "F* + HCl → Cl* + HF. H goes to a terminal F that isn't bonded to that Sc atom. Another pose relaxed to a reacted state, so there may be an easier way. The H–F bond is already made at the path's start, and its forming may have a barrier. In r²SCAN+rVV10 this path's own products lie 0.3 eV above the saddle. Its path's highest saddle is another motion's. In r²SCAN+rVV10 it is the leaving molecule's desorption (with any later settling of the surface), after the exchange, from the most strongly bound state that a separate search found, into which no path was calculated. Along the path alone it's 1.05 eV. Its own record lists a doubt. Its path starts with one bond already parted, for which no saddle was located.", "r²SCAN+rVV10": 1.4, "HSE06-D3(BJ)": 1.25, "rev-vdW-DF2": 1.22, "RPBE": 0.8, "ωB97M-V": 1.34}, {"member": "SOCl₂", "note": "F* + SOCl₂ → Cl* + SOFCl. S goes to a terminal F that isn't bonded to that Sc atom. In r²SCAN+rVV10 this path's own products lie 0.3 eV above the saddle.", "r²SCAN+rVV10": 1.16, "HSE06-D3(BJ)": 1.22, "rev-vdW-DF2": 1.12, "RPBE": 1.09, "ωB97M-V": 1.13}, {"member": "SiCl(CH₃)₃", "note": "F* + SiCl(CH₃)₃ → Cl* + SiF(CH₃)₃. Si goes to a terminal F that isn't bonded to that Sc atom. In r²SCAN+rVV10 it is the leaving molecule's desorption (with any later settling of the surface), after the exchange, from the most strongly bound state that a separate search found, into which no path was calculated. Along the path alone it's 0.88 eV.", "r²SCAN+rVV10": 1.36, "HSE06-D3(BJ)": 1.4, "rev-vdW-DF2": 1.22, "RPBE": 1.24, "ωB97M-V": 1.4}, {"member": "SiCl₂(CH₃)₂", "note": "F* + SiCl₂(CH₃)₂ → Cl* + SiFCl(CH₃)₂. Si goes to a terminal F that isn't bonded to that Sc atom. In r²SCAN+rVV10 it is the leaving molecule's desorption (with any later settling of the surface), after the exchange, from the most strongly bound state that a separate search found, into which no path was calculated. Along the path alone it's 0.68 eV.", "r²SCAN+rVV10": 1.15, "HSE06-D3(BJ)": 1.2, "rev-vdW-DF2": 1.0, "RPBE": 1.14, "ωB97M-V": 1.18}, {"member": "SiCl₃(CH₃)", "note": "F* + SiCl₃(CH₃) → Cl* + SiFCl₂(CH₃). Si goes to a terminal F that isn't bonded to that Sc atom. In r²SCAN+rVV10 it is the leaving molecule's desorption (with any later settling of the surface), after the exchange, from the most strongly bound state that a separate search found, into which no path was calculated. Along the path alone it's 0.53 eV. Its own record lists a doubt. ", "HSE06-D3(BJ)": 0.97, "rev-vdW-DF2": 0.78, "RPBE": 0.85, "ωB97M-V": 0.96}, {"member": "SiCl₄", "note": "F* + SiCl₄ → Cl* + SiFCl₃. Si goes to a terminal F that isn't bonded to that Sc atom. In r²SCAN+rVV10 it is the leaving molecule's desorption (with any later settling of the surface), after the exchange, from the most strongly bound state that a separate search found, into which no path was calculated. Along the path alone it's 0.37 eV.", "r²SCAN+rVV10": 0.84, "HSE06-D3(BJ)": 0.85, "rev-vdW-DF2": 0.69, "RPBE": 0.96, "ωB97M-V": 0.85}, {"member": "SiHCl(CH₃)₂", "note": "F* + SiHCl(CH₃)₂ → Cl* + SiHF(CH₃)₂. Si goes to a terminal F that isn't bonded to that Sc atom. In r²SCAN+rVV10 this path's own products lie 0.3 eV above the saddle. In r²SCAN+rVV10 it is the leaving molecule's desorption (with any later settling of the surface), after the exchange, from the most strongly bound state that a separate search found, into which no path was calculated. Along the path alone it's 0.74 eV.", "r²SCAN+rVV10": 1.25, "HSE06-D3(BJ)": 1.28, "rev-vdW-DF2": 1.09, "RPBE": 0.65, "ωB97M-V": 1.28}, {"member": "SnCl₄", "note": "F* + SnCl₄ → Cl* + SnFCl₃. Sn goes to a terminal F that isn't bonded to that Sc atom. No saddle was found on its path.", "r²SCAN+rVV10": 2.21, "HSE06-D3(BJ)": 1.94, "rev-vdW-DF2": 1.61, "RPBE": 0.63, "ωB97M-V": 2.1}, {"member": "TiCl₄", "note": "F* + TiCl₄ → Cl* + TiFCl₃. Ti goes to a terminal F that isn't bonded to that Sc atom. The Ti–F bond is already made at the path's start, and its forming may have a barrier. In r²SCAN+rVV10 this path's own products lie 0.8 eV above the saddle. In r²SCAN+rVV10 it is the leaving molecule's desorption (with any later settling of the surface), after the exchange, from the most strongly bound state that a separate search found, into which no path was calculated. Along the path alone it's 1.56 eV.", "r²SCAN+rVV10": 1.8, "HSE06-D3(BJ)": 1.7, "rev-vdW-DF2": 1.34, "RPBE": 0.57, "ωB97M-V": 1.8}]}, {"quantity": "the saddle's energy from the gas, in eV", "methods_and_checks": ["A model of a step in thermal atomic layer etching. Materials and reagents are varied systematically, so this pair needn't be a known or workable etch. A star marks what is bound to the surface. Each gas is the one written molecule, though some would condense or form dimers, as those of Al and Ga do strongly. Plane-wave PAW DFT on slabs in the DFT code, with no zero-point terms. A learned potential proposed the structures, r²SCAN+rVV10 converged them, and any other method is a single point on those. This sort missed our check against the temperatures at which chlorosilanes begin to exchange Cl for F on fluoride powders, which tests only an order. Over 14 cases, the path's highest point over the free reagent in r²SCAN+rVV10 put 16 of 22 like pairs (73%) in the measured order, where the mark was 75% and chance gives 50%. No other reagent or sort of surface was tested. Si(CH₃)₄, which doesn't react, lay above SiCl₄ on 5 of the 5 fluorides that have both values, where the mark was 5 of 6. No single step's measured barrier was found. RPBE has no dispersion term, so can put a state that dispersion binds, as it does a large adsorbed molecule, far too high. The methods' agreement is therefore also counted without it. A search with twice the effort and another seed led DFT to a highest saddle or a product over 0.1 eV lower in 8 of 28 repeated cases (by up to 1.19 eV), and to another sort of outcome in 3. On bare oxides alone, it found a lower one in 4 of 7. "], "members": [{"member": "AlCl(CH₃)₂", "note": "F* + AlCl(CH₃)₂ → Cl* + AlF(CH₃)₂. Al goes to a terminal F that isn't bonded to that Sc atom. DFT also followed a path whose top lies 1.20 eV lower. The path rises with no saddle."}, {"member": "AlCl₂(CH₃)", "note": "F* + AlCl₂(CH₃) → Cl* + AlFCl(CH₃). Al goes to a terminal F that isn't bonded to that Sc atom. The path rises with no saddle."}, {"member": "BCl₃", "note": "F* + BCl₃ → Cl* + BFCl₂. B goes to a terminal F that isn't bonded to that Sc atom. The B–F bond is already made at the path's start, so its saddle is only a later part's, and an earlier one may lie higher. In r²SCAN+rVV10 this path's own products lie 0.5 eV above the saddle. Its own record lists a doubt.", "r²SCAN+rVV10": -1.02, "HSE06-D3(BJ)": -0.86, "rev-vdW-DF2": -0.69, "RPBE": 0.26, "ωB97M-V": -1.04}, {"member": "CCl₄", "note": "F* + CCl₄ → Cl* + CFCl₃. C goes to a terminal F that isn't bonded to that Sc atom. On its way CCl₃ is held as a cation, with a Bader charge of +0.8. Its path's highest saddle is another motion's."}, {"member": "GaCl₃", "note": "F* + GaCl₃ → Cl* + GaFCl₂. Ga goes to a terminal F that isn't bonded to that Sc atom. The path rises with no saddle."}, {"member": "GeCl₄", "note": "F* + GeCl₄ → Cl* + GeFCl₃. Ge goes to a terminal F that isn't bonded to that Sc atom. In r²SCAN+rVV10 this path's own products lie 0.4 eV above the saddle.", "r²SCAN+rVV10": -0.3, "HSE06-D3(BJ)": -0.23, "rev-vdW-DF2": -0.03, "RPBE": 0.93, "ωB97M-V": -0.28}, {"member": "HCl", "note": "F* + HCl → Cl* + HF. H goes to a terminal F that isn't bonded to that Sc atom. Another pose relaxed to a reacted state, so there may be an easier way. The H–F bond is already made at the path's start, and its forming may have a barrier. In r²SCAN+rVV10 this path's own products lie 0.3 eV above the saddle. Its path's highest saddle is another motion's."}, {"member": "SOCl₂", "note": "F* + SOCl₂ → Cl* + SOFCl. S goes to a terminal F that isn't bonded to that Sc atom. In r²SCAN+rVV10 this path's own products lie 0.3 eV above the saddle.", "r²SCAN+rVV10": -0.35, "HSE06-D3(BJ)": -0.14, "rev-vdW-DF2": -0.17, "RPBE": 0.75, "ωB97M-V": -0.27}, {"member": "SiCl(CH₃)₃", "note": "F* + SiCl(CH₃)₃ → Cl* + SiF(CH₃)₃. Si goes to a terminal F that isn't bonded to that Sc atom.", "r²SCAN+rVV10": -0.38, "HSE06-D3(BJ)": -0.27, "rev-vdW-DF2": -0.08, "RPBE": 1.22, "ωB97M-V": -0.43}, {"member": "SiCl₂(CH₃)₂", "note": "F* + SiCl₂(CH₃)₂ → Cl* + SiFCl(CH₃)₂. Si goes to a terminal F that isn't bonded to that Sc atom.", "r²SCAN+rVV10": -0.38, "HSE06-D3(BJ)": -0.29, "rev-vdW-DF2": -0.1, "RPBE": 1.14, "ωB97M-V": -0.41}, {"member": "SiCl₃(CH₃)", "note": "F* + SiCl₃(CH₃) → Cl* + SiFCl₂(CH₃). Si goes to a terminal F that isn't bonded to that Sc atom. Its own record lists a doubt.", "r²SCAN+rVV10": -0.51, "HSE06-D3(BJ)": -0.45, "rev-vdW-DF2": -0.3, "RPBE": 0.85, "ωB97M-V": -0.55}, {"member": "SiCl₄", "note": "F* + SiCl₄ → Cl* + SiFCl₃. Si goes to a terminal F that isn't bonded to that Sc atom.", "r²SCAN+rVV10": -0.37, "HSE06-D3(BJ)": -0.32, "rev-vdW-DF2": -0.17, "RPBE": 0.96, "ωB97M-V": -0.4}, {"member": "SiHCl(CH₃)₂", "note": "F* + SiHCl(CH₃)₂ → Cl* + SiHF(CH₃)₂. Si goes to a terminal F that isn't bonded to that Sc atom. In r²SCAN+rVV10 this path's own products lie 0.3 eV above the saddle.", "r²SCAN+rVV10": -0.66, "HSE06-D3(BJ)": -0.61, "rev-vdW-DF2": -0.4, "RPBE": 0.65, "ωB97M-V": -0.71}, {"member": "SnCl₄", "note": "F* + SnCl₄ → Cl* + SnFCl₃. Sn goes to a terminal F that isn't bonded to that Sc atom. The path rises with no saddle."}, {"member": "TiCl₄", "note": "F* + TiCl₄ → Cl* + TiFCl₃. Ti goes to a terminal F that isn't bonded to that Sc atom. The Ti–F bond is already made at the path's start, and its forming may have a barrier. In r²SCAN+rVV10 this path's own products lie 0.8 eV above the saddle.", "r²SCAN+rVV10": -0.94, "HSE06-D3(BJ)": -0.87, "rev-vdW-DF2": -0.6, "RPBE": 0.4, "ωB97M-V": -0.99}], "agreement": {"margin": 0.03, "all methods but RPBE": {"on_each_member's_sign": {"agree": 8, "disagree": 0, "too_close_to_tell": 1}, "on_each_pair's_order": {"agree": 28, "disagree": 3, "too_close_to_tell": 5}}, "all methods": {"on_each_member's_sign": {"agree": 0, "disagree": 9}, "on_each_pair's_order": {"agree": 24, "disagree": 7, "too_close_to_tell": 5}}, "HSE06-D3(BJ) against r²SCAN+rVV10": {"on_each_member's_sign": {"agree": 9, "disagree": 0}, "on_each_pair's_order": {"agree": 28, "disagree": 1, "too_close_to_tell": 7}, "mean_difference": 0.0967, "mean_absolute_difference_as_percent_of_the_mean_size": 17.7, "mean_absolute_difference_in_changes_between_members_as_percent_of_their_mean_size": 20.3}, "rev-vdW-DF2 against r²SCAN+rVV10": {"on_each_member's_sign": {"agree": 8, "disagree": 0, "too_close_to_tell": 1}, "on_each_pair's_order": {"agree": 30, "disagree": 0, "too_close_to_tell": 6}, "mean_difference": 0.263, "mean_absolute_difference_as_percent_of_the_mean_size": 48.3, "mean_absolute_difference_in_changes_between_members_as_percent_of_their_mean_size": 22.9}, "ωB97M-V against r²SCAN+rVV10": {"on_each_member's_sign": {"agree": 9, "disagree": 0}, "on_each_pair's_order": {"agree": 29, "disagree": 0, "too_close_to_tell": 7}, "mean_difference": -0.0189, "mean_absolute_difference_as_percent_of_the_mean_size": 7.5, "mean_absolute_difference_in_changes_between_members_as_percent_of_their_mean_size": 14.9}, "RPBE against r²SCAN+rVV10": {"on_each_member's_sign": {"agree": 0, "disagree": 9}, "on_each_pair's_order": {"agree": 26, "disagree": 3, "too_close_to_tell": 7}, "mean_difference": 1.34, "mean_absolute_difference_as_percent_of_the_mean_size": 245.8, "mean_absolute_difference_in_changes_between_members_as_percent_of_their_mean_size": 57.1}}}, {"quantity": "the adsorption energy, in eV", "methods_and_checks": ["A model of a step in thermal atomic layer etching. Materials and reagents are varied systematically, so this pair needn't be a known or workable etch. A star marks what is bound to the surface. Each gas is the one written molecule, though some would condense or form dimers, as those of Al and Ga do strongly. Plane-wave PAW DFT on slabs in the DFT code, with no zero-point terms. A learned potential proposed the structures, r²SCAN+rVV10 converged them, and any other method is a single point on those. This sort missed our check against the temperatures at which chlorosilanes begin to exchange Cl for F on fluoride powders, which tests only an order. Over 14 cases, the path's highest point over the free reagent in r²SCAN+rVV10 put 16 of 22 like pairs (73%) in the measured order, where the mark was 75% and chance gives 50%. No other reagent or sort of surface was tested. Si(CH₃)₄, which doesn't react, lay above SiCl₄ on 5 of the 5 fluorides that have both values, where the mark was 5 of 6. No single step's measured barrier was found. RPBE has no dispersion term, so can put a state that dispersion binds, as it does a large adsorbed molecule, far too high. The methods' agreement is therefore also counted without it. A search with twice the effort and another seed led DFT to a highest saddle or a product over 0.1 eV lower in 8 of 28 repeated cases (by up to 1.19 eV), and to another sort of outcome in 3. On bare oxides alone, it found a lower one in 4 of 7. "], "members": [{"member": "AlCl(CH₃)₂", "note": "F* + AlCl(CH₃)₂ → Cl* + AlF(CH₃)₂. The gas is bound as an adduct, by its Al to the surface's F. Its own record lists a doubt.", "r²SCAN+rVV10": -2.35, "HSE06-D3(BJ)": -2.23, "rev-vdW-DF2": -1.92, "RPBE": -0.89, "ωB97M-V": -2.32}, {"member": "AlCl₂(CH₃)", "note": "F* + AlCl₂(CH₃) → Cl* + AlFCl(CH₃). The gas is bound as an adduct, by its Al to the surface's F.", "r²SCAN+rVV10": -3.01, "HSE06-D3(BJ)": -2.83, "rev-vdW-DF2": -2.47, "RPBE": -1.26, "ωB97M-V": -3.03}, {"member": "BCl₃", "note": "F* + BCl₃ → Cl* + BFCl₂. The gas is bound as an adduct, by its B to the surface's F. Its own record lists a doubt.", "r²SCAN+rVV10": -1.27, "HSE06-D3(BJ)": -1.19, "RPBE": -0.01, "ωB97M-V": -1.31}, {"member": "CCl₄", "note": "F* + CCl₄ → Cl* + CFCl₃. Its own record lists a doubt.", "r²SCAN+rVV10": -0.7, "HSE06-D3(BJ)": -0.65, "rev-vdW-DF2": -0.53, "RPBE": 0.2}, {"member": "GaCl₃", "note": "F* + GaCl₃ → Cl* + GaFCl₂. The gas is bound as an adduct, by its Ga to the surface's F.", "r²SCAN+rVV10": -2.21, "HSE06-D3(BJ)": -2.0, "rev-vdW-DF2": -1.65, "RPBE": -0.46, "ωB97M-V": -2.2}, {"member": "GeCl₄", "note": "F* + GeCl₄ → Cl* + GeFCl₃. The gas is bound as an adduct, by its Ge to the surface's F.", "r²SCAN+rVV10": -0.85, "HSE06-D3(BJ)": -0.57, "rev-vdW-DF2": -0.45, "RPBE": 0.88, "ωB97M-V": -0.84}, {"member": "SOCl₂", "note": "F* + SOCl₂ → Cl* + SOFCl.", "r²SCAN+rVV10": -1.17, "HSE06-D3(BJ)": -1.19, "rev-vdW-DF2": -0.97, "RPBE": -0.34, "ωB97M-V": -1.31}, {"member": "SiCl(CH₃)₃", "note": "F* + SiCl(CH₃)₃ → Cl* + SiF(CH₃)₃.", "r²SCAN+rVV10": -1.09, "HSE06-D3(BJ)": -1.07, "rev-vdW-DF2": -0.89, "RPBE": -0.03, "ωB97M-V": -1.09}, {"member": "SiCl₂(CH₃)₂", "note": "F* + SiCl₂(CH₃)₂ → Cl* + SiFCl(CH₃)₂.", "r²SCAN+rVV10": -0.98, "HSE06-D3(BJ)": -0.98, "rev-vdW-DF2": -0.8, "RPBE": 0.05, "ωB97M-V": -0.98}, {"member": "SiCl₃(CH₃)", "note": "F* + SiCl₃(CH₃) → Cl* + SiFCl₂(CH₃). Its own record lists a doubt.", "r²SCAN+rVV10": -0.82, "HSE06-D3(BJ)": -0.83, "rev-vdW-DF2": -0.64, "RPBE": 0.16, "ωB97M-V": -0.82}, {"member": "SiCl₄", "note": "F* + SiCl₄ → Cl* + SiFCl₃.", "r²SCAN+rVV10": -0.67, "HSE06-D3(BJ)": -0.68, "rev-vdW-DF2": -0.51, "RPBE": 0.23, "ωB97M-V": -0.67}, {"member": "SiHCl(CH₃)₂", "note": "F* + SiHCl(CH₃)₂ → Cl* + SiHF(CH₃)₂.", "r²SCAN+rVV10": -1.03, "HSE06-D3(BJ)": -1.02, "rev-vdW-DF2": -0.84, "RPBE": 0.01, "ωB97M-V": -1.03}, {"member": "SnCl₄", "note": "F* + SnCl₄ → Cl* + SnFCl₃. The gas is bound as an adduct, by its Sn to the surface's F.", "r²SCAN+rVV10": -1.84, "HSE06-D3(BJ)": -1.47, "rev-vdW-DF2": -1.15, "RPBE": 0.44, "ωB97M-V": -1.76}, {"member": "TiCl₄", "note": "F* + TiCl₄ → Cl* + TiFCl₃. The gas is bound as an adduct, by its Ti to the surface's F.", "r²SCAN+rVV10": -1.74, "HSE06-D3(BJ)": -1.6, "rev-vdW-DF2": -1.23, "RPBE": 0.05, "ωB97M-V": -1.78}]}, {"quantity": "the reaction energy, in eV", "methods_and_checks": ["A model of a step in thermal atomic layer etching. Materials and reagents are varied systematically, so this pair needn't be a known or workable etch. A star marks what is bound to the surface. Each gas is the one written molecule, though some would condense or form dimers, as those of Al and Ga do strongly. Plane-wave PAW DFT on slabs in the DFT code, with no zero-point terms. A learned potential proposed the structures, r²SCAN+rVV10 converged them, and any other method is a single point on those. This sort missed our check against the temperatures at which chlorosilanes begin to exchange Cl for F on fluoride powders, which tests only an order. Over 14 cases, the path's highest point over the free reagent in r²SCAN+rVV10 put 16 of 22 like pairs (73%) in the measured order, where the mark was 75% and chance gives 50%. No other reagent or sort of surface was tested. Si(CH₃)₄, which doesn't react, lay above SiCl₄ on 5 of the 5 fluorides that have both values, where the mark was 5 of 6. No single step's measured barrier was found. RPBE has no dispersion term, so can put a state that dispersion binds, as it does a large adsorbed molecule, far too high. The methods' agreement is therefore also counted without it. A search with twice the effort and another seed led DFT to a highest saddle or a product over 0.1 eV lower in 8 of 28 repeated cases (by up to 1.19 eV), and to another sort of outcome in 3. On bare oxides alone, it found a lower one in 4 of 7. "], "members": [{"member": "AlCl(CH₃)₂", "note": "F* + AlCl(CH₃)₂ → Cl* + AlF(CH₃)₂. Its own record lists a doubt.", "r²SCAN+rVV10": -0.18, "HSE06-D3(BJ)": -0.1, "rev-vdW-DF2": -0.11, "RPBE": 0.12, "ωB97M-V": -0.23}, {"member": "AlCl₂(CH₃)", "note": "F* + AlCl₂(CH₃) → Cl* + AlFCl(CH₃).", "r²SCAN+rVV10": -0.2, "HSE06-D3(BJ)": -0.12, "rev-vdW-DF2": -0.13, "RPBE": 0.1, "ωB97M-V": -0.25}, {"member": "BCl₃", "note": "F* + BCl₃ → Cl* + BFCl₂. Its own record lists a doubt.", "r²SCAN+rVV10": -0.56, "HSE06-D3(BJ)": -0.49, "rev-vdW-DF2": -0.42, "RPBE": -0.22, "ωB97M-V": -0.63}, {"member": "CCl₄", "note": "F* + CCl₄ → Cl* + CFCl₃. Its own record lists a doubt.", "r²SCAN+rVV10": -0.22, "HSE06-D3(BJ)": -0.14, "rev-vdW-DF2": -0.04, "RPBE": 0.1}, {"member": "GaCl₃", "note": "F* + GaCl₃ → Cl* + GaFCl₂.", "r²SCAN+rVV10": 0.39, "HSE06-D3(BJ)": 0.47, "rev-vdW-DF2": 0.47, "RPBE": 0.65, "ωB97M-V": 0.35}, {"member": "GeCl₄", "note": "F* + GeCl₄ → Cl* + GeFCl₃.", "r²SCAN+rVV10": 0.12, "HSE06-D3(BJ)": 0.22, "rev-vdW-DF2": 0.25, "RPBE": 0.42, "ωB97M-V": 0.08}, {"member": "HCl", "note": "F* + HCl → Cl* + HF. Its own record lists a doubt.", "r²SCAN+rVV10": 0.04, "HSE06-D3(BJ)": 0.04, "rev-vdW-DF2": 0.13, "RPBE": 0.32, "ωB97M-V": -0.01}, {"member": "SOCl₂", "note": "F* + SOCl₂ → Cl* + SOFCl.", "r²SCAN+rVV10": -0.01, "HSE06-D3(BJ)": 0.02, "rev-vdW-DF2": 0.15, "RPBE": 0.34, "ωB97M-V": -0.17}, {"member": "SiCl(CH₃)₃", "note": "F* + SiCl(CH₃)₃ → Cl* + SiF(CH₃)₃.", "r²SCAN+rVV10": -0.35, "HSE06-D3(BJ)": -0.26, "rev-vdW-DF2": -0.23, "RPBE": -0.02, "ωB97M-V": -0.39}, {"member": "SiCl₂(CH₃)₂", "note": "F* + SiCl₂(CH₃)₂ → Cl* + SiFCl(CH₃)₂.", "r²SCAN+rVV10": -0.43, "HSE06-D3(BJ)": -0.33, "rev-vdW-DF2": -0.29, "RPBE": -0.09, "ωB97M-V": -0.47}, {"member": "SiCl₃(CH₃)", "note": "F* + SiCl₃(CH₃) → Cl* + SiFCl₂(CH₃). Its own record lists a doubt.", "r²SCAN+rVV10": -0.48, "HSE06-D3(BJ)": -0.38, "rev-vdW-DF2": -0.34, "RPBE": -0.12, "ωB97M-V": -0.52}, {"member": "SiCl₄", "note": "F* + SiCl₄ → Cl* + SiFCl₃.", "r²SCAN+rVV10": -0.5, "HSE06-D3(BJ)": -0.39, "rev-vdW-DF2": -0.35, "RPBE": -0.14, "ωB97M-V": -0.54}, {"member": "SiHCl(CH₃)₂", "note": "F* + SiHCl(CH₃)₂ → Cl* + SiHF(CH₃)₂.", "r²SCAN+rVV10": -0.35, "HSE06-D3(BJ)": -0.26, "rev-vdW-DF2": -0.23, "RPBE": -0.01, "ωB97M-V": -0.39}, {"member": "SnCl₄", "note": "F* + SnCl₄ → Cl* + SnFCl₃.", "r²SCAN+rVV10": 0.36, "HSE06-D3(BJ)": 0.47, "rev-vdW-DF2": 0.46, "RPBE": 0.63, "ωB97M-V": 0.34}, {"member": "TiCl₄", "note": "F* + TiCl₄ → Cl* + TiFCl₃.", "r²SCAN+rVV10": -0.17, "HSE06-D3(BJ)": -0.1, "rev-vdW-DF2": -0.07, "RPBE": 0.08, "ωB97M-V": -0.25}], "agreement": {"margin": 0.03, "all methods but RPBE": {"on_each_member's_sign": {"agree": 13, "disagree": 1, "too_close_to_tell": 1}, "on_each_pair's_order": {"agree": 95, "disagree": 1, "too_close_to_tell": 9}}, "all methods": {"on_each_member's_sign": {"agree": 7, "disagree": 5, "too_close_to_tell": 3}, "on_each_pair's_order": {"agree": 94, "disagree": 2, "too_close_to_tell": 9}}, "HSE06-D3(BJ) against r²SCAN+rVV10": {"on_each_member's_sign": {"agree": 14, "disagree": 0, "too_close_to_tell": 1}, "on_each_pair's_order": {"agree": 97, "disagree": 0, "too_close_to_tell": 8}, "mean_difference": 0.0793, "mean_absolute_difference_as_percent_of_the_mean_size": 27.3, "mean_absolute_difference_in_changes_between_members_as_percent_of_their_mean_size": 8.9}, "rev-vdW-DF2 against r²SCAN+rVV10": {"on_each_member's_sign": {"agree": 14, "disagree": 0, "too_close_to_tell": 1}, "on_each_pair's_order": {"agree": 95, "disagree": 1, "too_close_to_tell": 9}, "mean_difference": 0.119, "mean_absolute_difference_as_percent_of_the_mean_size": 41.1, "mean_absolute_difference_in_changes_between_members_as_percent_of_their_mean_size": 11.4}, "ωB97M-V against r²SCAN+rVV10": {"on_each_member's_sign": {"agree": 12, "disagree": 0, "too_close_to_tell": 2}, "on_each_pair's_order": {"agree": 85, "disagree": 0, "too_close_to_tell": 6}, "mean_difference": -0.0543, "mean_absolute_difference_as_percent_of_the_mean_size": 18.4, "mean_absolute_difference_in_changes_between_members_as_percent_of_their_mean_size": 8.2}, "RPBE against r²SCAN+rVV10": {"on_each_member's_sign": {"agree": 8, "disagree": 4, "too_close_to_tell": 3}, "on_each_pair's_order": {"agree": 94, "disagree": 0, "too_close_to_tell": 11}, "mean_difference": 0.313, "mean_absolute_difference_as_percent_of_the_mean_size": 107.8, "mean_absolute_difference_in_changes_between_members_as_percent_of_their_mean_size": 12.4}}}]}